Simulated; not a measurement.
{"formula": "Au3Cd5", "space_group": "I4/mcm", "property": "orbital make-up of the electronic states", "method": {"name": "r²SCAN, with Löwdin's projections of the states", "program": "our DFT code", "known_error": "In our tests on 61 crystals, our DFT code and VASP agreed within 0.05 eV on a centre and 1 point on a share nine times in ten, but another choice of orbitals often changes a share by 10 to 60% of itself, and typically moves a centre by 0.1 eV, or by 0.3 for an early metal's d and 0.7 for a metal's p."}, "notes": ["Our DFT code projects the states on free atoms' orbitals, made orthogonal by Löwdin's method, and our own script averages over energy, so counts and shares are approximate.", "A shell's centre is the mean energy of the middle 80% of its filled states, over all its element's atoms, and its marks are the means around their 10% and 90% points. Its count includes its share of the bonds, so a formally empty shell has one too.", "In our tests against measurement (in arXiv:1505.05245 and arXiv:2007.11150), r²SCAN put the d states of Zn and Cd 1.6 to 3.2 eV too high.", "Energies are from the Fermi level, and states are counted down to −12 eV, or −17 for Cd 4d. A shell may have gaps between its marks, so its centre is a mean and needn't be a level. Weight in a distant band can pull a mark far out, and the centre too.", "Densities of states are of both spins, and are converged to about 5%, except beside narrow peaks and in dips. Those at the Fermi level are averaged over about 0.1 eV, so beside a steep edge they take in its tail.", "These states are calculated without spin–orbit coupling, which would split Au 5d."], "caution": "Some of these results are doubtful; see the notes after them.", "structure": {"cell": {"a": 10.8, "c": 5.428}, "sites": [["Au", "4a", 0, 0, 0.25], ["Au", "8h", 0.165, 0.665, 0], ["Cd", "4b", 0, 0.5, 0.25], ["Cd", "16k", 0.0797, 0.2247, 0]], "relaxed_in": "r²SCAN", "starting_structure": "a measured one from the Crystallography Open Database"}, "values": {"filled_shells": {"Au 5d": {"electrons_per_atom": 9.8, "centre_eV": -4.91, "lower_mark_eV": -6.2, "upper_mark_eV": -4.0}, "Cd 4d": {"electrons_per_atom": 10.0, "centre_eV": -9.43, "lower_mark_eV": -9.9, "upper_mark_eV": -8.9}}, "states_at_the_fermi_level_per_eV_per_atom": 0.15, "mean_states_per_eV_per_atom_in_ranges_from_the_fermi_level": {"−1.5 to 0 eV": 0.27, "−0.3 to 0 eV": 0.16, "0 to 0.3 eV": 0.2, "0 to 1.5 eV": 0.28}, "shares_at_the_fermi_level_percent": {"Au 5d": 6, "Cd 4d": 1, "the rest": 93}, "states_at_the_fermi_level_per_eV_per_atom_of_its_element": {"Au 5d": 0.024, "Cd 4d": 0.003}}, "ground_state": {"method": "r²SCAN", "program": "our DFT code", "energy_above_hull_meV_per_atom": 0, "magnetic_order": "none"}, "notes_on_the_results": {"notes": ["Within 1.5 eV of the Fermi level the density of states, per eV and atom and averaged over about 0.1 eV, is highest (0.35) at +0.95 eV. Within 1.5 eV of the Fermi level it is lowest (0.14) at −0.05 eV.", "The rest of the states lies in shells that aren't named, such as most elements' outer s, or in no orbital, as between the atoms. At the Fermi level it is so large that the named shells are a poor description. Most metals' empty p shells aren't projected on, so their neighbours' counts and shares take in part of that weight."]}, "run_times": {"this_property": ["Our DFT code, r²SCAN single point with density of states (16 atoms, 8×8×8 k-mesh, 14×14×14 k-mesh for the density of states): 66 s on 16 vCPUs (AMD EPYC)."]}}